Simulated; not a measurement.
{"formula": "CaAg2RuF8", "space_group": "P2/m", "property": "infrared spectrum", "method": {"name": "r²SCAN, from the harmonic vibrations at Γ and the Born charges, with those charges from Berry phases, and with the electronic permittivity in HSE06", "program": "dft", "known_error": "In our tests of r²SCAN on 200 measured infrared and Raman lines of 41 crystals, half of the frequencies were within 1.6% and nine in ten within 7%, soft ones worst, but no intensity was compared with a measurement; none of those tests was on a magnet."}, "notes": ["In our tests HSE06's electronic permittivity was 5% below the measured one in MnO, and 7 to 25% below PBEsol+U's in four oxides.", "By symmetry, the optical modes are 8Ag + 7Bg, seen in Raman spectra alone; and 7Au + 11Bu, seen in infrared spectra alone.", "Only a few kinds of bond are examined in naming a mode's motion, so it may also stretch others.", "The lines are at their harmonic, transverse frequencies, and a negative one is imaginary. Stability away from Γ wasn't calculated. Intensities are areas, averaged over directions and for a mole of the formula as it's written. A relative one has the largest as 100, and is null where symmetry forbids the line. Brackets give the direction of the field that is absorbed. Only the main shares of the kinetic energy are given.", "The remaining notes are on the crystal's structure and ground state.", "r²SCAN can choose the wrong magnetic order, or give one to a crystal that really has none."], "caution": "Some of these results are doubtful; see the notes after them.", "values": {"infrared_active_lines": 18, "strongest_line_cm-1": null, "as_calculated_for_the_unstable_structure": {"strongest_line_cm-1": 581, "its_intensity_km_per_mol": 929, "total_intensity_km_per_mol": 3231, "highest_polar_longitudinal_frequency_cm-1": 660, "lines": [{"frequency_cm-1": -71, "symmetry": "Bu (⊥ b)", "relative_intensity": 15, "raman_active": false, "kinetic_energy": "F 51%, Ca 40%"}, {"frequency_cm-1": 44, "symmetry": "Bg", "relative_intensity": null, "raman_active": true, "kinetic_energy": "Ag 97%"}, {"frequency_cm-1": 71, "symmetry": "Bu (⊥ b)", "relative_intensity": 1, "raman_active": false, "kinetic_energy": "Ag 52%, F 19%, Ca 18%"}, {"frequency_cm-1": 82, "symmetry": "Bg", "relative_intensity": null, "raman_active": true, "kinetic_energy": "Ag 88%"}, {"frequency_cm-1": 96, "symmetry": "Au (∥ b)", "relative_intensity": 0, "raman_active": false, "kinetic_energy": "Ag 49%, Ru 23%, F 19%"}, {"frequency_cm-1": 102, "symmetry": "Ag", "relative_intensity": null, "raman_active": true, "kinetic_energy": "Ag 71%, F 29%"}, {"frequency_cm-1": 111, "symmetry": "Bu (⊥ b)", "relative_intensity": 7, "raman_active": false, "kinetic_energy": "F 43%, Ru 21%, Ca 19%"}, {"frequency_cm-1": 115, "symmetry": "Ag", "relative_intensity": null, "raman_active": true, "kinetic_energy": "F 84%, Ag 16%", "motion": "turns RuF₆ groups"}, {"frequency_cm-1": 119, "symmetry": "Bu (⊥ b)", "relative_intensity": 0, "raman_active": false, "kinetic_energy": "F 44%, Ca 27%, Ru 24%"}, {"frequency_cm-1": 124, "symmetry": "Bg", "relative_intensity": null, "raman_active": true, "kinetic_energy": "F 99%", "motion": "turns RuF₆ groups"}, {"frequency_cm-1": 170, "symmetry": "Bu (⊥ b)", "relative_intensity": 4, "raman_active": false, "kinetic_energy": "F 64%, Ag 18%"}, {"frequency_cm-1": 196, "symmetry": "Bg", "relative_intensity": null, "raman_active": true, "kinetic_energy": "F 99%", "motion": "turns RuF₆ groups"}, {"frequency_cm-1": 196, "symmetry": "Au (∥ b)", "relative_intensity": 0, "raman_active": false, "kinetic_energy": "F 96%", "motion": "bends RuF₆ groups"}, {"frequency_cm-1": 197, "symmetry": "Ag", "relative_intensity": null, "raman_active": true, "kinetic_energy": "F 91%"}, {"frequency_cm-1": 201, "symmetry": "Bu (⊥ b)", "relative_intensity": 4, "raman_active": false, "kinetic_energy": "F 58%, Ca 18%, Ag 18%", "motion": "stretches Ag–F"}, {"frequency_cm-1": 214, "symmetry": "Bg", "relative_intensity": null, "raman_active": true, "kinetic_energy": "F 92%", "motion": "stretches Ag–F"}, {"frequency_cm-1": 218, "symmetry": "Au (∥ b)", "relative_intensity": 20, "raman_active": false, "kinetic_energy": "Ca 66%, F 30%"}, {"frequency_cm-1": 247, "symmetry": "Bg", "relative_intensity": null, "raman_active": true, "kinetic_energy": "F 95%", "motion": "bends RuF₆ groups"}, {"frequency_cm-1": 261, "symmetry": "Au (∥ b)", "relative_intensity": 57, "raman_active": false, "kinetic_energy": "F 88%", "motion": "stretches Ag–F"}, {"frequency_cm-1": 262, "symmetry": "Ag", "relative_intensity": null, "raman_active": true, "kinetic_energy": "F 100%", "motion": "bends RuF₆ groups"}, {"frequency_cm-1": 274, "symmetry": "Bu (⊥ b)", "relative_intensity": 4, "raman_active": false, "kinetic_energy": "F 90%", "motion": "bends RuF₆ groups"}, {"frequency_cm-1": 288, "symmetry": "Bu (⊥ b)", "relative_intensity": 6, "raman_active": false, "kinetic_energy": "F 75%, Ru 23%", "motion": "bends RuF₆ groups"}, {"frequency_cm-1": 289, "symmetry": "Ag", "relative_intensity": null, "raman_active": true, "kinetic_energy": "F 100%", "motion": "bends RuF₆ groups"}, {"frequency_cm-1": 297, "symmetry": "Au (∥ b)", "relative_intensity": 7, "raman_active": false, "kinetic_energy": "F 84%", "motion": "bends RuF₆ groups"}, {"frequency_cm-1": 339, "symmetry": "Bu (⊥ b)", "relative_intensity": 32, "raman_active": false, "kinetic_energy": "F 53%, Ca 47%"}, {"frequency_cm-1": 340, "symmetry": "Au (∥ b)", "relative_intensity": 10, "raman_active": false, "kinetic_energy": "F 88%", "motion": "bends RuF₆ groups"}, {"frequency_cm-1": 366, "symmetry": "Ag", "relative_intensity": null, "raman_active": true, "kinetic_energy": "F 98%", "motion": "stretches Ag–F"}, {"frequency_cm-1": 484, "symmetry": "Bg", "relative_intensity": null, "raman_active": true, "kinetic_energy": "F 100%", "motion": "stretches Ru–F antisymmetrically"}, {"frequency_cm-1": 492, "symmetry": "Ag", "relative_intensity": null, "raman_active": true, "kinetic_energy": "F 100%", "motion": "stretches Ru–F"}, {"frequency_cm-1": 506, "symmetry": "Bu (⊥ b)", "relative_intensity": 49, "raman_active": false, "kinetic_energy": "F 72%, Ru 28%", "motion": "stretches Ru–F antisymmetrically"}, {"frequency_cm-1": 534, "symmetry": "Au (∥ b)", "relative_intensity": 33, "raman_active": false, "kinetic_energy": "F 66%, Ru 33%", "motion": "stretches Ru–F antisymmetrically"}, {"frequency_cm-1": 571, "symmetry": "Ag", "relative_intensity": null, "raman_active": true, "kinetic_energy": "F 100%", "motion": "stretches Ru–F"}, {"frequency_cm-1": 581, "symmetry": "Bu (⊥ b)", "relative_intensity": 100, "raman_active": false, "kinetic_energy": "F 71%, Ru 29%", "motion": "stretches Ru–F antisymmetrically"}]}}, "structure": {"cell": {"a": 4.362, "b": 7.057, "c": 5.662, "beta": 94.44}, "sites": [["Ag", "2i", 0, 0.2517, 0], ["Ca", "1g", 0.5, 0, 0.5], ["Ru", "1h", 0.5, 0.5, 0.5], ["F", "2m", 0.0698, 0, 0.2659], ["F", "2n", 0.1357, 0.5, 0.2971], ["F", "4o", 0.3849, 0.2872, 0.6996]], "relaxed_in": "r²SCAN", "starting_structure": "a calculated one from the Alexandria database"}, "ground_state": {"method": "r²SCAN", "program": "dft", "energy_above_hull_meV_per_atom": 64, "magnetic_order": "antiferromagnetic"}, "notes_on_the_results": {"notes": ["No line or strength counts as a value, since the structure is unstable.", "The Born charges, as means over directions and each element's atoms, are 1.32 for Ag, 2.51 for Ca, 4.05 for Ru and −1.15 for F. A line's dipole needn't follow from the mean Born charges, since their principal values run from 0.91 to 1.55 for Ag, from 1.83 to 3.07 for Ca, from 2.95 to 5.48 for Ru and from −2.44 to −0.41 for F.", "An imaginary frequency means that in r²SCAN the crystal would distort along that vibration. Moving the atoms along the vibration at 71i cm⁻¹ would lower the space group to Pm.", "The remaining notes are on the crystal's structure and ground state.", "The crystal's relaxation moved far from the starting structure.", "Without a U, the gap in r²SCAN of a compound with moments on an open d shell can be several times too narrow.", "The ground state leaves out spin–orbit coupling, which is strong on Ru, and can change or remove the moments, and with them the order and any gap."]}, "run_times": {"this_property": ["r²SCAN finite-difference Γ-point phonons with their ground state (24 atoms, 72 k-points, spin-polarised): 12 min on 16 vCPUs (AMD EPYC).", "r²SCAN single point with Berry-phase polarisation, 22 runs (24 atoms, 175 k-points, spin-polarised): 40 s to 2.9 min each on 16 vCPUs, summing to 37 min.", "HSE06 single point (24 atoms, 24 k-points, spin-polarised): 40 s on 16 vCPUs (AMD EPYC).", "HSE06 DFPT permittivity and Born charges with their ground state (24 atoms, 24 k-points, spin-polarised): 53 min on 32 vCPUs (Intel Xeon).", "Together these used 42 vCPU-hours."]}}